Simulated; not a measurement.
{"formula": "Cs2KUS4", "space_group": "P2/m", "property": "magnetic ordering temperature, exchange couplings and magnons", "method": {"name": "r²SCAN+rVV10 fit to collinear orders' energies, with a classical Monte Carlo", "program": "The DFT code and UppASD 6.0.2", "known_error": "Our tests had too few crystals with such spins to give its error."}, "notes": ["The couplings are from the energies of collinear orders, with the relaxed crystal held. 14 runs were made, in cells of up to 32 atoms. The k-meshes have 12 to 27 points.", "The Curie–Weiss temperature is much rougher than an ordering temperature, and can have the wrong sign where couplings compete.", "With the same couplings, quantum spins S would have mean-field and Curie–Weiss temperatures (S + 1)/S times as large as these classical ones.", "The remaining notes are on the crystal's structure and ground state.", "A partly filled 5f shell has several states in r²SCAN, and a calculation can end in one that is up to 0.1 eV per atom above the lowest, with another gap and another ranking of the magnetic orders.", "The ground state's moments on uranium are the spins alone, without the orbital moments that spin–orbit coupling brings. The real moments on uranium, and their order, may be quite different, or they may vanish.", "r²SCAN puts the filled 5f levels of uranium too high and the empty ones too low, so the real gap may be much wider than r²SCAN's.", "With spin–orbit coupling a gap in r²SCAN+rVV10 is usually too narrow, so it needn't be nearer the real one than the gap without.", "r²SCAN+rVV10 can choose the wrong magnetic order, or give one to a crystal that really has none."], "caution": "Some of these results are doubtful; see the notes after them.", "values": {"neel_temperature_K": null}, "structure": {"cell": {"a": 7.62, "b": 4.201, "c": 8.275, "beta": 107.24}, "sites": [["Cs", "1a", 0, 0, 0], ["Cs", "1e", 0.5, 0.5, 0], ["K", "1f", 0, 0.5, 0.5], ["U", "1g", 0.5, 0, 0.5], ["S", "2m", 0.2896, 0, 0.6852], ["S", "2n", 0.307, 0.5, 0.3189]], "relaxed_in": "r²SCAN+rVV10", "starting_structure": "a calculated one from the Alexandria database"}, "ground_state": {"method": "r²SCAN+rVV10", "program": "dft", "energy_above_hull_meV_per_atom": 21, "magnetic_order": "antiferromagnetic"}, "notes_on_the_results": {"notes": ["Because of the f moments of U, none of the figures below is given as a value.", "They are fitted to E = −Σ J e·e over pairs of unit vectors, so a positive J favours parallel spins. There are 4 couplings, out to 8.4 Å, which take in those of longer bonds. Of the couplings, 2 are too small to tell from none, and taken as none. The fit misses the energies by 0.13 meV per spin, where those energies span 3.4 meV per spin. So large a misfit could hide weak couplings that matter, so the results are rough. The spins are U 1.0 μB, by the orders' net moments. Spin–orbit coupling is left out, and the functional describes the f moments of U badly, so what follows may be far from the truth.", "The chief couplings in meV, each with the first atom's number of such neighbours and how their spins lie: U–U −1.57 (2 at 4.20 Å, opposed), −0.23 (2 at 8.40 Å, parallel).", "All of one atom's couplings add up to: U +2.69 meV. In such a sum each counts as positive where it favours this order. In the model, parallel spins lie 3.1 meV per spin above this order, with the structure held.", "In the model this order is stable against every small turn, so no spiral, canting or other order lies lower.", "In a classical Monte Carlo (UppASD) it orders at 0.28 K, against 10 K in mean field. Its couplings of over a twentieth of the strongest join the spins only into chains. The Monte Carlo's figure then rests on what little holds the order together, and on the shape of the sample that was simulated, so it isn't given as a value. Whether and where the real crystal orders would also depend on quantum fluctuations and on the anisotropy, which is left out. The Curie–Weiss temperature is −14 K for these classical spins.", "Magnons, by UppASD's linear spin-wave theory without anisotropy: their band is 4.5 meV wide, and long waves travel at 2.6 km/s in the fastest direction. The long waves' speed in the slowest direction couldn't be settled."]}, "run_times": {"this_property": ["r²SCAN+rVV10 single point, 12 runs (spin-polarised): from 9 s (16 atoms, 24 k-points) to 34 s (32 atoms, 12 k-points) on 16 vCPUs (Intel Xeon), summing to 3.2 min.", "r²SCAN+rVV10 single point, 2 runs (16 atoms, 18 k-points, spin-polarised): 31 to 34 s each on 4 vCPUs (Intel Xeon).", "UppASD, classical Heisenberg Monte Carlo temperature scan with the model's ground state and spin waves (2 spins and 4 couplings per cell, supercells of some thousands of spins): 31 s on 16 vCPUs (AMD EPYC).", "Together these used 63 vCPU-minutes."]}}